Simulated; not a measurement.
{"formula": "BiVO4", "space_group": "I4_1/amd", "property": "the elastic constants, and the bulk, shear and Young's moduli, in HSE06+D3", "method": {"name": "small strains in HSE06, starting from the crystal as relaxed in HSE06+D3", "program": "dft", "run_in": "HSE06+D3", "as_run": ["The DFT code strained the relaxed crystal in HSE06+D3. Its stresses are corrected for a coarse k-mesh by runs of r²SCAN+rVV10."], "in_general": "The crystal is relaxed in HSE06, with D3 dispersion if its ground state is in HSE06+D3 or has layers, chains or molecules, and strained slightly along each independent direction, in its magnetic order. Each cell's atoms are relaxed on a coarse k-mesh, and r²SCAN's change of stress on a fine one corrects for that, except in magnetic, correlated or nearly gapless insulators. The moduli are Hill's means at 0 K. The DFT code relaxes the crystal and each strained cell's atoms, and gives the stresses. Our own scripts combine them and fit the constants."}, "notes": ["The DFT code strained the relaxed crystal in HSE06+D3. Its stresses are corrected for a coarse k-mesh by runs of r²SCAN+rVV10."], "caution": "Some of these results are doubtful; see the notes after them.", "structure": {"origin_choice": 2, "cell": {"a": 7.24, "c": 6.387}, "sites": [["Bi", "4a", 0, 0.75, 0.125], ["V", "4b", 0, 0.25, 0.375], ["O", "16h", 0, 0.069, 0.2063]], "relaxed_in": "HSE06+D3", "starting_structure": "a measured one from the Crystallography Open Database"}, "values": {"bulk_modulus_in_HSE06+D3_in_GPa": 133, "shear_modulus_in_HSE06+D3_in_GPa": 39, "Young's_modulus_in_HSE06+D3_in_GPa": 108}, "notes_on_the_results": {"notes": ["Elastic constants in GPa (atoms relaxed under strains of about 1%, x along a and y in the plane of a and b): C₁₁ = 223, C₁₂ = 48.8, C₁₃ = 95.5, C₃₃ = 307, C₄₄ = 39.7, C₆₆ = 8.9.", "A polycrystal, by Hill's mean: bulk modulus 133 GPa, shear modulus 39.4 GPa, Young's modulus 108 GPa, Poisson's ratio 0.37. The crystal is so anisotropic that the mean is only a rough guide, since Reuss's and Voigt's bounds put the shear modulus between 26.8 and 51.9 GPa.", "Held at HSE06+D3's lattice and not its own, and with its atoms relaxed, r²SCAN+rVV10 gives a bulk modulus of 140 GPa and a shear modulus of 36.5 GPa."]}, "run_times": {"this_calculation": ["r²SCAN+rVV10 relaxation in a fixed cell for the elastic constants, 5 runs (12 atoms, 5×5×5 k-mesh): from 10 s (7 steps) to 19 s (4 steps) on 16 vCPUs, summing to 68 s.", "HSE06+D3 relaxation in a fixed cell for the elastic constants, 4 runs (12 atoms, 3×3×3 k-mesh): from 12 s (5 steps) to 22 s (3 steps) on 16 vCPUs, summing to 72 s.", "r²SCAN+rVV10 single point for the elastic constants, 8 runs (12 atoms): from 5 s (3×3×3 k-mesh) to 9 s (5×5×5 k-mesh) on 4 vCPUs (AMD EPYC), summing to 52 s.", "Together these used 41 vCPU-minutes."]}}